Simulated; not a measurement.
{"formula": "LuBO3", "space_group": "R-3c", "property": "refractive index and optical absorption", "method": {"name": "r²SCAN by independent particles, moved to HSE06's gap, without excitons, local fields, phonons or spin–orbit coupling", "program": "dft", "known_error": "In our tests on 54 crystals with direct gaps over 1.2 eV, it missed the refractive index measured below the gap by 3% on average, while Abbe numbers were about a quarter too high, and absorption near the edge was often only half the measured."}, "notes": ["r²SCAN puts lutetium's filled 4f level too high, so it may form the valence top here or mix into it, where a real crystal's doesn't.", "The onsets share the error of HSE06's gap. In our tests on 19 crystals other than halides to which it gave over 6 eV, HSE06 missed the measured gap, mostly an edge of absorption, by 0.65 eV on average, and was usually too narrow.", "Coordinates of k are in the reciprocal axes of the conventional cell.", "The remaining notes are on the crystal's structure and ground state.", "A real form can lie above another if it is made at high pressure or temperature. DFT can also misrank two forms, as r²SCAN puts rutile above anatase, and hcp Co above bcc.", "The gap in r²SCAN is typically 20 to 30% too narrow, by our tests."], "caution": "Some of these results are doubtful; see the notes after them.", "values": {"refractive_index_at_long_wavelengths": 1.78, "electronic_permittivity": 3.16, "refractive_index_at_589_nm": 1.8, "refractive_index_at_589_nm_by_polarisation": {"across c": 1.81, "along c": 1.76}, "birefringence_at_long_wavelengths": 0.054, "birefringence_at_589_nm": 0.056, "abbe_number": 66, "onset_of_direct_absorption_at_1_per_μm_eV": 7.41, "onset_above_band_gap_eV": 0.41, "onset_of_direct_absorption_at_10_per_μm_eV": 8.19, "direct_absorption_at_589_nm_per_μm": 0, "efficiency_of_an_ideal_solar_cell_0.5_μm_thick_by_direct_absorption_percent": 0.0}, "structure": {"cell": {"a": 4.915, "c": 16.156}, "sites": [["Lu", "6b", 0, 0, 0], ["B", "6a", 0, 0, 0.25], ["O", "18e", 0.2804, 0, 0.25]], "relaxed_in": "r²SCAN", "starting_structure": "a measured one from the Crystallography Open Database"}, "ground_state": {"method": "r²SCAN", "program": "dft", "energy_above_hull_meV_per_atom": 13, "magnetic_order": "none"}, "notes_on_the_results": {"notes": ["Every transition is moved up by 1.24 eV, which makes the least direct gap 7.34 eV, as in HSE06. The band gap in HSE06 is 7.00 eV, and without phonons nothing is absorbed between the two.", "The transition across r²SCAN's least direct gap, at the zone-boundary point k = (0, 0.5, 1), is weak: its Kane energy 2|p|²/m is 0.34 eV, as a mean over polarisations (0.19 across c and 0.64 along c). The first transition at that point whose mean Kane energy is 1 eV or more lies 1.13 eV higher.", "The polarisations' onsets lie close together: their spread, from where one reaches 1 per μm to where all do, is 0.04 eV.", "Up to 14 eV, the mean ε₂, smoothed, has peaks of 6.1 at 9.4 eV and 4.0 at 13.6 eV.", "Spin–orbit coupling, which is left out, narrows the band gap by 0.07 eV, and may move the onsets by as much.", "The remaining notes are on the crystal's structure and ground state.", "The crystal lies 13 meV per atom above another structure of this formula, one built by analogy with a form of ErBO₃, in space group C2/c."]}, "run_times": {"this_property": ["HSE06 single point (10 atoms, 4×4×4 k-mesh): 6 s on 16 vCPUs (AMD EPYC).", "r²SCAN single point with independent-particle optics, 2 runs (10 atoms, 196 k-points): 10 s (1 k-point for the optics, 30 empty bands) and 74 s (39 empty bands) on 4 vCPUs (AMD EPYC).", "Together these used 7.2 vCPU-minutes."]}}